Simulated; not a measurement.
{"formula": "BaLaCoO4", "space_group": "P2_12_12_1", "property": "refractive index and optical absorption", "method": {"name": "r²SCAN+U by independent particles, moved to HSE06's gap, without excitons, local fields, phonons or spin–orbit coupling", "program": "dft", "known_error": "We have no test on magnets, and in our tests on 54 other crystals with direct gaps over 1.2 eV, it missed the refractive index measured below the gap by 3% on average."}, "notes": ["In a magnet one shift for all transitions is crude, and those within an ion's own shell, which colour many such crystals, are missing. r²SCAN+U misplaces the f levels of La, so the transitions from or to them are unreliable.", "The onsets share the error of HSE06's gap. In our tests on 44 magnetic insulators of 3d metals, HSE06 missed the measured gap, mostly an edge of absorption, by 0.7 eV on average, and was usually too wide.", "The remaining notes are on the crystal's structure and ground state.", "In our tests on oxides, the gap in r²SCAN with a U missed measured ones by 0.5 eV on average, and was about as often too wide as too narrow.", "r²SCAN+U can choose the wrong magnetic order, or give one to a crystal that really has none."], "values": {"refractive_index_at_long_wavelengths": 2.08, "electronic_permittivity": 4.33, "refractive_index_at_589_nm": 2.15, "refractive_index_at_589_nm_by_polarisation": {"along a": 2.17, "along b": 2.14, "along c": 2.15}, "birefringence_at_long_wavelengths": 0.019, "birefringence_at_589_nm": 0.03, "abbe_number": 18, "onset_of_direct_absorption_at_1_per_μm_eV": 3.22, "onset_above_band_gap_eV": 0.05, "onset_of_direct_absorption_at_10_per_μm_eV": 3.9, "direct_absorption_at_589_nm_per_μm": 0, "efficiency_of_an_ideal_solar_cell_0.5_μm_thick_by_direct_absorption_percent": 2.6}, "structure": {"cell": {"a": 5.89, "b": 7.097, "c": 10.14}, "sites": [["Ba", "4a", 0.0038, 0.0834, 0.4219], ["La", "4a", 0.0106, 0.2476, 0.7991], ["Co", "4a", 0.0083, 0.5441, 0.4169], ["O", "4a", 0.0059, 0.9032, 0.9244], ["O", "4a", 0.1777, 0.7482, 0.4735], ["O", "4a", 0.2406, 0.451, 0.3029], ["O", "4a", 0.2399, 0.9783, 0.1824]], "relaxed_in": "r²SCAN+U (U = 2.3 eV on Co)", "starting_structure": "a guess, made by putting other elements into another crystal's structure, and relaxing or resizing it with learned potentials"}, "ground_state": {"method": "r²SCAN+U", "program": "dft", "energy_above_hull_meV_per_atom": 0, "magnetic_order": "antiferromagnetic"}, "notes_on_the_results": {"notes": ["Every transition is moved up by 1.37 eV, which makes the least direct gap 3.19 eV, as in HSE06. The band gap in HSE06 is 3.17 eV, and without phonons nothing is absorbed between the two.", "The transition across r²SCAN+U's least direct gap, at Γ, is forbidden or nearly so: its Kane energy 2|p|²/m is under 0.01 eV. No transition at that point up to 3.0 eV higher has a mean Kane energy of 1 eV.", "The polarisations' onsets lie close together: their spread, from where one reaches 1 per μm to where all do, is 0.02 eV.", "Up to 10 eV, the mean ε₂, smoothed by 0.1 eV, has peaks of 0.74 at 3.4 eV, 2.3 at 4.1 eV and 2.8 at 5.2 eV.", "Sunlight (AM1.5G) offers 1.2 mA/cm² above the band gap of 3.17 eV, of which a film 500 nm thick on a mirror, with no reflection at its front, absorbs 1.0. With only the radiative loss of a perfect absorber with that gap, a film's efficiency would be 2.6%."]}, "run_times": {"this_property": ["HSE06 single point with band energies (28 atoms, 18 k-points, bands at 6 k-points, spin-polarised): 93 s on 16 vCPUs (AMD EPYC).", "r²SCAN+U single point with independent-particle optics (28 atoms, 90 k-points, 45-point k-mesh for the optics, 301 bands, k·p interpolation between the k-points, spin-polarised): 1.9 min on 16 vCPUs (AMD EPYC).", "r²SCAN+U single point with independent-particle optics (28 atoms, 90 k-points, 1 k-point for the optics, 129 empty bands, spin-polarised): 2.5 min on 16 vCPUs (AMD EPYC).", "Together these used 95 vCPU-minutes."]}}